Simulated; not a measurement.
{"formula": "Ni3Pd5", "space_group": "P4/mmm", "property": "electric field gradients and quadrupole couplings", "method": {"name": "r²SCAN", "program": "our DFT code", "known_error": "In our tests on 74 crystals, none a known magnet or with a U, 83 quadrupole couplings lay typically 10% from the measured ones, but small ones can be far off, and in four salts with nearly degenerate d orbitals Fe's Mössbauer splittings were mostly 1.6 to 3 times too large."}, "notes": ["The gradients are for atoms at rest. Vzz is the tensor's principal value of largest size. A coupling is the size of eQVzz/h, for the isotope's tabulated quadrupole moment Q (Stone, IAEA, INDC(NDS)-0833, 2021). A site's number counts its element's sites in the structure's order.", "The gradients are those of the magnetic state, whose order, uneven filling of the orbitals or slight distortion can give a site a gradient or an asymmetry that the structure's symmetry forbids. Where it makes a site's atoms differ, the largest is given. An NQR line leaves out the hyperfine field of that order, which would split it.", "The remaining notes are on the crystal's structure and ground state.", "r²SCAN can give a metal moments that are too large, or that the real one lacks, and can choose the wrong order."], "caution": "Some of these results are doubtful; see the notes after them.", "structure": {"cell": {"a": 2.732, "c": 14.408}, "sites": [["Ni", "1a", 0, 0, 0], ["Ni", "2h", 0.5, 0.5, 0.3786], ["Pd", "1b", 0, 0, 0.5], ["Pd", "2g", 0, 0, 0.2603], ["Pd", "2h", 0.5, 0.5, 0.1184]], "relaxed_in": "r²SCAN", "starting_structure": "a calculated one from the Alexandria database"}, "values": {"sites": {"Ni1": {"Vzz_1e21_V_per_m2": 3.96, "asymmetry": 0.0, "Vzz_axis": "along c", "isotope": "61Ni", "quadrupole_coupling_size_MHz": 15.5, "highest_NQR_line_MHz": 7.76}, "Ni2": {"Vzz_1e21_V_per_m2": 5.06, "asymmetry": 0.0, "Vzz_axis": "along c", "isotope": "61Ni", "quadrupole_coupling_size_MHz": 19.8, "highest_NQR_line_MHz": 9.9}, "Pd1": {"Vzz_1e21_V_per_m2": 0.86, "asymmetry": 0.0, "isotope": "105Pd", "quadrupole_coupling_size_MHz": 13.7, "highest_NQR_line_MHz": 4.1}, "Pd2": {"Vzz_1e21_V_per_m2": 0.68, "asymmetry": 0.0, "isotope": "105Pd", "quadrupole_coupling_size_MHz": 10.8, "highest_NQR_line_MHz": 3.24}, "Pd3": {"Vzz_1e21_V_per_m2": 0.6, "asymmetry": 0.0, "isotope": "105Pd", "quadrupole_coupling_size_MHz": 9.52, "highest_NQR_line_MHz": 2.85}}}, "ground_state": {"method": "r²SCAN", "program": "our DFT code", "energy_above_hull_meV_per_atom": 18, "magnetic_order": "ferromagnetic"}, "notes_on_the_results": {"notes": ["By Löwdin's projections, Ni1's d orbitals hold 8.69 electrons, and dxy + dx²−y² − (dxz + dyz)/2 − dz² is +0.16, with z along the axis of Vzz; Ni2's d orbitals hold 8.71 electrons, and dxy + dx²−y² − (dxz + dyz)/2 − dz² is +0.18, with z along the axis of Vzz. These counts move charge from anions to cations, so they compare only between sites with like neighbours, and to about 0.03 electron. A positive imbalance makes Vzz more positive, but uneven p orbitals, which aren't counted, often outweigh it.", "The gradient at Pd1, Pd2 and Pd3 is what is left of large parts that cancel. In our repeats of gradients over 0.3 × 10²¹ V/m² that passed our other checks, our DFT code's and VASP's sizes differed by over a quarter at 3 of 36 sites of Pd and 12 of 55 of Pt.", "The gradient at Ni1 and Ni2 is less sure than the known error says. In our repeats of gradients over 0.3 × 10²¹ V/m² that passed our other checks, our DFT code's and VASP's sizes differed by over a quarter at 17 of 48 sites of Ni and 12 of 44 of Ir, against 4% of all others.", "At Pd1, Pd2 and Pd3, a coarser mesh of k-points may change the gradient by up to a quarter, or by 0.04 × 10²¹ V/m² where it is small.", "The remaining notes are on the crystal's structure and ground state.", "Learned potentials relaxed some other structures of this formula and put them higher, and DFT didn't calculate them, so one may still be lower."]}, "run_times": {"this_property": ["Our DFT code, r²SCAN single point with electric field gradients, 2 runs (8 atoms, spin-polarised): 48 s (1,734 k-points) and 76 s (3,528 k-points) on 16 vCPUs (AMD EPYC).", "Our DFT code, r²SCAN single point (8 atoms, 800 k-points, spin-polarised): 2.4 min on 4 vCPUs (AMD EPYC).", "Together these used 43 vCPU-minutes."]}}